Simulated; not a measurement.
{"formula": "ScNb6Cl18", "space_group": "R-3", "property": "electric field gradients and quadrupole couplings", "method": {"name": "r²SCAN+rVV10", "program": "dft", "known_error": "In our tests on 74 crystals, none a known magnet or with a U, 83 quadrupole couplings lay typically 10% from the measured ones, but small ones can be far off, and in four salts with nearly degenerate d orbitals Fe's Mössbauer splittings were mostly 1.6 to 3 times too large."}, "notes": ["The gradients are for atoms at rest. Vzz is the tensor's principal value of largest size. A coupling is the size of eQVzz/h, for the isotope's tabulated quadrupole moment Q (Stone, IAEA, INDC(NDS)-0833, 2021). A site's number counts its element's sites in the structure's order.", "The gradients are those of the magnetic state, whose order, uneven filling of the orbitals or slight distortion can give a site a gradient or an asymmetry that the structure's symmetry forbids. Where it makes a site's atoms differ, the largest is given. An NQR line leaves out the hyperfine field of that order, which would split it.", "The remaining notes are on the crystal's structure and ground state.", "r²SCAN+rVV10 can choose the wrong magnetic order, or give one to a crystal that really has none."], "caution": "The crystal's structure or ground state is in some doubt; see the notes after the results.", "structure": {"cell": {"a": 9.166, "c": 24.938}, "sites": [["Sc", "3a", 0, 0, 0], ["Nb", "18f", 0.0449, 0.204, 0.5483], ["Cl", "18f", 0.0311, 0.2375, 0.9425], ["Cl", "18f", 0.0491, 0.2447, 0.1678], ["Cl", "18f", 0.0514, 0.2363, 0.3884]], "relaxed_in": "r²SCAN+rVV10", "starting_structure": "a guess, made by putting other elements into another crystal's structure, and relaxing or resizing it with learned potentials"}, "values": {"sites": {"Sc": {"Vzz_1e21_V_per_m2": -0.28, "asymmetry": 0.0, "isotope": "45Sc", "quadrupole_coupling_size_MHz": 1.48, "highest_NQR_line_MHz": 0.317}, "Nb": {"Vzz_1e21_V_per_m2": -6.5, "asymmetry": 0.03, "isotope": "93Nb", "quadrupole_coupling_size_MHz": 50.3, "highest_NQR_line_MHz": 8.38}, "Cl1": {"Vzz_1e21_V_per_m2": 11.5, "asymmetry": 0.35, "Vzz_axis": "at 30° to its shortest bond (to Sc)", "isotope": "35Cl", "quadrupole_coupling_size_MHz": 22.7, "highest_NQR_line_MHz": 11.6}, "Cl2": {"Vzz_1e21_V_per_m2": -7.56, "asymmetry": 0.44, "Vzz_axis": "at 89° to its shortest bond (to Nb)", "isotope": "35Cl", "quadrupole_coupling_size_MHz": 14.9, "highest_NQR_line_MHz": 7.71}, "Cl3": {"Vzz_1e21_V_per_m2": -7.44, "asymmetry": 0.41, "Vzz_axis": "at 90° to its shortest bond (to Nb)", "isotope": "35Cl", "quadrupole_coupling_size_MHz": 14.7, "highest_NQR_line_MHz": 7.55}}}, "ground_state": {"method": "r²SCAN+rVV10", "program": "dft", "energy_above_hull_meV_per_atom": 5, "magnetic_order": "ferromagnetic", "kind_of_order_is_decided_in_this_method": false}, "notes_on_the_results": {"notes": ["By Löwdin's projections, Cl1's p orbital along the axis of Vzz holds 1.71 electrons, and the two across it 1.89 each on average; Cl2's p orbital along the axis of Vzz holds 1.84 electrons, and the two across it 1.72 each on average; Cl3's p orbital along the axis of Vzz holds 1.84 electrons, and the two across it 1.71 each on average. These counts move charge from anions to cations, so they compare only between sites with like neighbours, and to about 0.03 electron. In our tests an imbalance of under 0.2 electron followed the gradient poorly.", "The remaining notes are on the crystal's structure and ground state.", "In r²SCAN+rVV10, a gap as narrow as this crystal's is often half the real one, or less."]}, "run_times": {"this_property": ["r²SCAN+rVV10 single point with electric field gradients (25 atoms, 4×4×4 k-mesh, spin-polarised): 1.8 min on 16 vCPUs (Intel Xeon).", "r²SCAN+rVV10 single point (25 atoms, 4×4×4 k-mesh, spin-polarised): 49 s on 16 vCPUs (Intel Xeon).", "Together these used 42 vCPU-minutes."]}}